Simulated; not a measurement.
{"formula": "Ti4WRu5", "space_group": "P4/mmm", "property": "plasma frequency and Fermi velocity", "method": {"name": "r²SCAN", "program": "The DFT code and BoltzTraP2 26.3.1", "known_error": "In our tests on 28 metals, its plasma frequencies missed the measured ones by 13% in the median and were mostly too high, most of all in the magnets Fe and FeSn, at 1.7 and 2.6 times the measured."}, "notes": ["BoltzTraP2 interpolated the bands from 904 irreducible k-points. The sums over the Fermi surface are at 300 K, without spin–orbit coupling. The plasma frequency is Drude's, unscreened. All electrons are taken to have one mean free path λ, which isn't calculated. Correlations that make electrons heavier are left out."], "values": {"plasma_frequency_eV": 4.05, "rms_fermi_velocity_1e5_m_per_s": 4.69, "resistivity_times_mean_free_path_1e-16_ohm_m2": 15.5, "lowest_plasma_frequency_eV": 2.7, "highest_plasma_frequency_eV": 4.58, "resistivity_times_mean_free_path_along_best_axis_1e-16_ohm_m2": 12.1, "resistivity_times_mean_free_path_along_worst_axis_1e-16_ohm_m2": 36.0}, "structure": {"cell": {"a": 3.043, "c": 15.599}, "sites": [["Ti", "2g", 0, 0, 0.205], ["Ti", "2g", 0, 0, 0.4019], ["W", "1a", 0, 0, 0], ["Ru", "1d", 0.5, 0.5, 0.5], ["Ru", "2h", 0.5, 0.5, 0.1077], ["Ru", "2h", 0.5, 0.5, 0.3023]], "relaxed_in": "r²SCAN", "starting_structure": "a calculated one from the Alexandria database"}, "ground_state": {"method": "r²SCAN", "program": "dft", "energy_above_hull_meV_per_atom": 63, "magnetic_order": "none"}, "notes_on_the_results": {"notes": ["The plasma frequency is 4.58 eV in the ab plane and 2.70 along c, with a root mean square of 4.05. On their own k-mesh, these sums have 0.41 states per eV and atom at the Fermi level.", "The resistivity times λ is 12.1 × 10⁻¹⁶ Ω m² in the ab plane and 36.0 along c, with a harmonic mean of 15.5."]}, "run_times": {"this_property": ["r²SCAN single point with band energies (10 atoms, 324 k-points, bands at 63 k-points): 28 s on 4 vCPUs (Intel Xeon).", "r²SCAN single point with band energies, 6 runs (10 atoms, 324 k-points): from 9 s (bands at 144 k-points) to 30 s (bands at 904 k-points) on 16 vCPUs, summing to 1.7 min.", "BoltzTraP2, band interpolation and Boltzmann transport, 4 runs (10 atoms): from 4 s (9 bands, 63 irreducible k-points) to 10 s (11 bands, 904 irreducible k-points) on 4 vCPUs (AMD EPYC), summing to 25 s.", "Together these used 31 vCPU-minutes."]}}